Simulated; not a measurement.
{"formula": "Ag2BeGeS4", "space_group": "I-4", "property": "point defect", "of": {"defect": "Ge on Be's site"}, "method": {"name": "DD-RSH-CAM supercell at one k-point, with the atoms held where r²SCAN left them after a search in PBEsol, and corrected for its size", "program": "VASP 6.6.1, with our DFT code for the band gap and the permittivities, and pydefect 0.10.1 for the correction", "known_error": "This sort of defect wasn't checked systematically, but donors' levels deeper than 0.1 eV were 0.4 eV from measured ones on average, and anion vacancies' 0.2 eV."}, "notes": ["Charges from +2 to −2 were calculated, in a supercell of 48 atoms whose images lie 10.2 Å apart. There, at one mean-value k-point, away from Γ, VASP relaxed 16 defect structures with PBEsol, and then, with r²SCAN, the best at each charge that the defect held. A relaxation stops, often at its first step in the second functional, once it is predicted to gain under 4 meV more in the first or 8 meV in the second, and that gain is counted. One that runs out of steps may have up to 50 meV left. The size correction (after Kumagai and Oba) uses a static permittivity of 8.9 to 9.1 by axis.", "Only the nearest neighbours are listed, so longer bonds may be left out.", "The remaining notes are on the crystal's structure and ground state.", "r²SCAN puts Cu's and Ag's filled d levels too high, so such a compound's gap is typically 0.6 to 1.1 eV too narrow, and can close."], "caution": "Some of these results are doubtful; see the notes after them.", "structure": {"cell": {"a": 5.67, "c": 9.837}, "sites": [["Ag", "2a", 0, 0, 0], ["Ag", "2c", 0, 0.5, 0.25], ["Be", "2b", 0, 0, 0.5], ["Ge", "2d", 0, 0.5, 0.75], ["S", "8g", 0.194, 0.2426, 0.6193]], "relaxed_in": "r²SCAN", "starting_structure": "a calculated one, made by putting other elements into a structure from the Materials Project or the Crystallography Open Database and relaxing it with the learned potential PET-OMat"}, "values": {"host_band_gap_eV": 3.14, "stable_charges": [2, 0, -2], "further_charges_may_be_stable": true, "transition_levels": [{"charges": "+2/0", "above_valence_band_eV": 1.72, "below_conduction_band_eV": 1.42}, {"charges": "0/-2", "above_valence_band_eV": 3.06, "below_conduction_band_eV": 0.09}]}, "ground_state": {"method": "r²SCAN", "program": "our DFT code", "energy_above_hull_meV_per_atom": 0, "magnetic_order": "none"}, "notes_on_the_results": {"notes": ["VASP then ran DD-RSH-CAM on five of the defect's structures and on the perfect cell, with the atoms held. Those are the states that were stable in r²SCAN or might become so, and the hybrid hasn't tested any other charge. The valence-band top is the perfect cell's highest level, moved by r²SCAN's step from its k-point to the true top, and the gap of 3.1 eV is DD-RSH-CAM's by our DFT code. DD-RSH-CAM's share of exact exchange falls from 100% at short range to 16% at long range, which is the inverse of the crystal's electronic permittivity, and is half way between at 0.4 Å.", "As the Fermi level rises through the gap, the defect's charge goes from +2 to 0, then −2. (+2/0) lies 1.72 eV above the valence-band top and 1.42 eV below the conduction-band bottom. It takes more than one electron at once (negative U), and there the charge +1 lies 0.13 eV higher. (0/−2) lies 3.06 eV above the valence-band top and 0.09 eV below the conduction-band bottom. It takes more than one electron at once, but there the charge −1 lies 0.07 eV higher, so near that a negative U isn't shown.", "Counting from the valence-band top, the study from r²SCAN's energies, in HSE06's gap of 2.7 eV, has (+2/0) at 1.24 eV; (0/−2) at 2.58 eV. That puts (+2/0) 1.42 eV and (0/−2) 0.08 eV below HSE06's conduction-band bottom.", "At a charge of +2, it has 4 S at 2.23 Å, where Be had 4 S at 2.12 Å. At a charge of 0, it has 3 S at 2.41 Å and 2 Ag at 2.79 to 2.87 Å, where Be had 4 S at 2.12 Å (of which 1 S is now 3.38 Å away), and lies 1.4 Å off the site. At a charge of −2, it has 3 S at 2.21 to 2.52 Å and 1 Ag at 2.69 Å, where Be had 4 S at 2.12 Å (of which 1 S is now 3.65 Å away), and lies 1.7 Å off the site, and one S atom has moved 0.7 Å away from the defect's site.", "That near the conduction-band bottom, and at so high a charge, (0/−2) may not lie in the gap at all, given the error of the correction for the cell's size."]}, "run_times": {"this_property": ["Our DFT code, r²SCAN DFPT permittivity and Born charges with their ground state (8 atoms, 5×5×5 k-mesh, further k-points of its own for the field's response): 14 s on 16 vCPUs (AMD EPYC).", "Our DFT code, RPA@r²SCAN dielectric matrix at one q-point with its ground state (8 atoms, 4 k-points, 660 empty bands, 150 eV screening cutoff): 9 s on 16 vCPUs (AMD EPYC).", "Our DFT code, DD-RSH-CAM single point (8 atoms, 4×4×4 k-mesh): 21 s on 16 vCPUs (AMD EPYC).", "Our DFT code, DD-RSH-CAM's screened stand-in single point with band energies (8 atoms, 4×4×4 k-mesh, bands at 2 k-points): 37 s on 16 vCPUs (AMD EPYC).", "Our DFT code, r²SCAN single point (8 atoms, 4×4×4 k-mesh): 5 s on 4 vCPUs (AMD EPYC).", "Our DFT code, HSE06 single point with band energies (8 atoms, 4×4×4 k-mesh, bands at 2 k-points): 28 s on 16 vCPUs (AMD EPYC).", "Our DFT code, r²SCAN single point with band energies (8 atoms, 5×5×5 k-mesh, bands at 4 k-points): 7 s on 4 vCPUs (AMD EPYC).", "Our DFT code, r²SCAN DFPT Γ-point phonons, permittivity and Born charges with their ground state (8 atoms, 5×5×5 k-mesh, further k-points of its own for the field's response): 27 s on 16 vCPUs (AMD EPYC).", "pydefect, finite-size charge corrections, 20 runs: 2 to 3 s each on 4 vCPUs, summing to 43 s.", "Its runs, timed or not, include those on the perfect crystal, and the semilocal search for the defect's structures."]}}